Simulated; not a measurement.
{"formula": "Na3Fe2S4", "space_group": "Pnma", "property": "altermagnetism and spin splitting", "method": {"name": "r²SCAN", "program": "dft", "known_error": "Its classing of a given order agreed with a second analysis for all 137 antiferromagnets in our tests, and r²SCAN overstated the largest splitting by 40% in the one metal that we set against photoemission (Yang et al., arXiv:2405.12575)."}, "notes": ["These values belong to the calculated collinear order, which may well not be the real one, and another order would have others.", "The remaining notes are on the crystal's structure and ground state.", "A real form can lie above another if it is made at high pressure or temperature. DFT can also misrank two forms, as r²SCAN puts rutile above anatase, and hcp Co above bcc.", "r²SCAN can choose the wrong magnetic order, or give one to a crystal that really has none."], "caution": "The crystal's structure or ground state is in some doubt; see the notes after the results.", "structure": {"cell": {"a": 6.623, "b": 10.546, "c": 10.68}, "sites": [["Na", "4c", 0.0793, 0.25, 0.2343], ["Na", "8d", 0.0334, 0.086, 0.853], ["Fe", "8d", 0.0442, 0.1202, 0.5306], ["S", "4c", 0.2985, 0.25, 0.463], ["S", "4c", 0.3677, 0.25, 0.8398], ["S", "8d", 0.1671, 0.555, 0.6306]], "relaxed_in": "r²SCAN", "starting_structure": "a measured one from the Crystallography Open Database"}, "values": {"is_altermagnet": true, "largest_spin_moment_within_a_sphere_μB": 3.36, "wave_type": "d", "mean_splitting_in_the_top_1_eV_of_filled_states_eV": 0.016, "mean_splitting_in_the_bottom_1_eV_of_empty_states_eV": 0.006, "largest_splitting_in_those_filled_states_eV": 0.113, "is_clearly_below_other_sorts_of_order": false, "best_other_order_less_best_altermagnet_meV_per_magnetic_atom": null}, "ground_state": {"method": "r²SCAN", "program": "dft", "energy_above_hull_meV_per_atom": 8, "magnetic_order": "antiferromagnetic"}, "notes_on_the_results": {"notes": ["In the calculated order, spins are parallel out to 2.68 Å, and opposed in all of the Fe–Fe pairs at 2.74 Å. The real crystal's pattern can be another.", "It is an altermagnet, of d-wave type. No translation or inversion takes one spin's atoms to the other's, but a twofold screw rotation does. So the two spins' bands are split, with a sign that changes across two surfaces through Γ. Of the orders that were searched, the best that isn't an altermagnet came out no higher than it. That compares the best order of each sort on the structure and k-points of the search's rougher runs, and so leaves out what each gains by relaxing. An order that alternates from cell to cell is no altermagnet. For each of the 7 distinct ways to double the cell, the one that is most like this order was also run, with no atom moved from this order's own relaxed structure. The lowest of those, which alternates across the (001) planes, lies 2.4 meV per Fe higher.", "The splittings leave out spin–orbit coupling, and are between each band and the same band of the other spin at its k-point. A mean splitting is over a mesh of 251 k-points that is skewed to keep off the planes where symmetry allows no splitting. The largest splitting found in the top 1 eV of the filled states is 0.11 eV, between −1.07 and −0.96 eV from the valence top, at a point near k = (0.33, 0.21, 0.06). Bands are paired in order of energy, which understates a splitting where they cross. Here k is in the reciprocal axes of the conventional cell.", "The remaining notes are on the crystal's structure and ground state.", "The crystal lies 8 meV per atom above another structure of this formula, one from our own calculations in space group C2/c.", "Without a U, the gap in r²SCAN of a compound with moments on an open d shell can be several times too narrow."]}, "run_times": {"this_property": ["r²SCAN single point with band energies (36 atoms, 54 k-points, bands at 125 k-points, spin-polarised): 2.1 min on 16 vCPUs (AMD EPYC).", "r²SCAN single point, 8 runs (spin-polarised): from 29 s (36 atoms, 32 k-points) to 3.8 min (72 atoms, 16 k-points) on 16 vCPUs (AMD EPYC), summing to 15 min.", "Together these used 4.5 vCPU-hours."]}}